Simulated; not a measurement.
{"formula": "C22H16F6O2S2", "space_group": "P-1", "property": "band gap", "method": {"name": "HSE06, without phonons or spin–orbit coupling, but for the values that name the coupling", "program": "dft", "known_error": ""}, "notes": ["Coordinates of k are in the reciprocal axes of the conventional cell."], "values": {"band_gap_eV": 3.09, "gap_type": "indirect, but nearly direct", "valence_top_at": "zone-boundary point k = (0, 0.5, −0.5)", "conduction_bottom_at": "zone-boundary point k = (0.5, −0.5, 0)", "least_direct_gap_eV": 3.1, "least_direct_gap_at": "zone-boundary point k = (0.5, −0.5, 0)", "band_gap_with_spin_orbit_eV": 3.09}, "structure": {"cell": {"a": 6.799, "b": 8.523, "c": 10.072, "alpha": 90.95, "beta": 109.15, "gamma": 114.6}, "sites": [["C", "2i", 0.0127, 0.4557, 0.1816], ["C", "2i", 0.1633, 0.9073, 0.6128], ["C", "2i", 0.1923, 0.7714, 0.5586], ["C", "2i", 0.3057, 0.1622, 0.939], ["C", "2i", 0.315, 0.526, 0.4083], ["C", "2i", 0.3558, 0.0563, 0.7025], ["C", "2i", 0.3656, 0.3946, 0.3682], ["C", "2i", 0.4145, 0.7808, 0.593], ["C", "2i", 0.394, 0.0672, 0.3182], ["C", "2i", 0.4216, 0.9309, 0.2637], ["C", "2i", 0.452, 0.6359, 0.5428], ["H", "2i", -0.01, 0.8969, 0.5861], ["H", "2i", 0.0743, 0.6837, 0.8154], ["H", "2i", 0.0406, 0.6567, 0.4901], ["H", "2i", 0.1178, 0.4993, 0.8688], ["H", "2i", 0.1272, 0.4775, 0.1215], ["H", "2i", 0.2193, 0.0534, 0.2924], ["H", "2i", 0.2653, 0.3151, 0.2628], ["H", "2i", 0.2711, 0.8149, 0.1956], ["O", "2i", 0.1398, 0.5572, 0.3214], ["S", "2i", 0.315, 0.2292, 0.7709], ["F", "2i", 0.1451, -0.0031, 0.9244], ["F", "2i", 0.2531, 0.2696, 1.005], ["F", "2i", 0.5091, 0.173, 0.0272]], "relaxed_in": "r²SCAN+rVV10", "starting_structure": "a measured one from the Crystallography Open Database"}, "ground_state": {"method": "r²SCAN+rVV10", "program": "dft", "energy_above_hull_meV_per_atom": 257, "band_gap_eV": 2.39, "magnetic_order": "none"}, "notes_on_the_results": {"notes": ["Spin–orbit coupling doesn't change the gap in r²SCAN on this structure, and so is taken not to change HSE06's.", "The remaining notes are on the crystal's structure and ground state.", "Its volume ends 9% smaller than in the measured structure from which it began. The calculation leaves out thermal and zero-point expansion."]}, "run_times": {"this_property": ["HSE06 single point with band energies (48 atoms, 18 k-points, bands at 6 k-points): 30 s on 16 vCPUs (AMD EPYC).", "r²SCAN single point, 2 runs (48 atoms): 7 s (18 k-points) and 18 s (96 k-points) on 16 vCPUs.", "r²SCAN single point with band energies, 2 runs (48 atoms, 18 k-points): 8 s (bands at 29 k-points) and 16 s (bands at 92 k-points) on 16 vCPUs (AMD EPYC).", "r²SCAN+SOC single point with band energies (48 atoms, 18 k-points, with a search for the band edges over many further k-points): 23 s on 16 vCPUs (AMD EPYC).", "Together these used 27 vCPU-minutes.", "Of these, the runs added for a study of the band edges with spin–orbit coupling (methods run: r²SCAN, r²SCAN+SOC) used 19 vCPU-minutes.", "A calculation may also rest on runs that weren't added for it."]}}